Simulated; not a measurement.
{"formula": "Sr4P3", "space_group": "I-43d", "property": "Bader charges", "method": {"name": "r²SCAN+rVV10, with Bader's analysis of the density", "program": "our DFT code", "known_error": "In our tests on over 100 crystals, our DFT code's and VASP's mean charges of an element differed by 0.01 e in the median, and by about 0.3 e at most, in perchlorates, where our DFT code's match a calculation with all the electrons."}, "notes": ["A Bader charge is not an oxidation state: in a salt it's usually smaller, and in an alloy it also counts how the atoms share the space.", "Our own script averages the atoms' charges, and gives any maximum of the density on a bond between two like atoms of a non-metal or metalloid to those atoms.", "Electrons between the atoms, as in an electride, count as an atom's unless the density has a maximum there."], "structure": {"cell": {"a": 9.216}, "sites": [["Sr", "16c", 0.0696, 0.0696, 0.0696], ["P", "12a", 0.375, 0, 0.25]], "relaxed_in": "r²SCAN+rVV10", "starting_structure": "a calculated one from the Alexandria database"}, "values": {"mean_charges_e": {"Sr": 1.39, "P": -1.85}, "mean_basin_volumes_Å3": {"Sr": 19.8, "P": 38.8}}, "ground_state": {"method": "r²SCAN+rVV10", "program": "our DFT code", "energy_above_hull_meV_per_atom": 55, "magnetic_order": "none"}, "run_times": {"this_property": ["Our DFT code, r²SCAN+rVV10 single point with Bader charges (14 atoms, 7×7×7 k-mesh): 12 s on 16 vCPUs (AMD EPYC)."]}}